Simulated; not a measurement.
{"formula": "BiIrI6", "space_group": "C2", "property": "relaxed structure and formation energy", "method": {"name": "r²SCAN+rVV10", "program": "dft", "known_error": "On layered crystals in our tests, it missed measured formation enthalpies by 0.08 eV per atom and volumes by 1.9% on average. Its competing phases and elements may have used any of our builds. Put on one zero, their energies agreed within 0.13 meV per atom in nine of ten, but about one magnetic run in fifty ended in another state."}, "notes": ["A learned potential took the relaxation's first steps, and DFT finished it. No distortion of lower symmetry was looked for, except any that an order of spins or orbitals brings, so the crystal may be unstable against one.", "The values with spin–orbit coupling rest on a further run, with no atom moved. All the others leave it out. In our tests on four compounds of Pb, formation energies lay 0.12 eV per atom below measured enthalpies on average without the coupling, and 0.03 below with it.", "The hull is built from a list of measured and predicted phases of these elements, in the same method. Most of those were relaxed by a learned potential and then loosely by DFT, which in a few left the potential's cell as it was.", "In our tests the cohesive energies of 22 transition metals missed by 0.4 eV per atom on average, and a compound carries its elements' errors in proportion.", "Without spin–orbit coupling, which lowers free atoms of Tl, Pb, Bi and Po, the cohesive energy is too high.", "A label such as I1 counts that element's sites, in the structure's order.", "Through its 6 I, Bi shares edges with 3 Ir. Through its 6 I, Ir shares edges with 3 Bi.", "Our list of phases has no other structure of this formula, so none was compared.", "Without spin–orbit coupling, the gap in r²SCAN+rVV10 of a compound of Pb, Bi or Po can be far wider than the real one, as it is in PbTe and Bi₂Te₃.", "With spin–orbit coupling a gap in r²SCAN+rVV10 is usually too narrow, so it needn't be nearer the real one than the gap without."], "values": {"formation_energy_eV_per_atom": -0.307, "energy_above_hull_meV_per_atom": 48, "cohesive_energy_eV_per_atom": 2.67, "band_gap_eV": 1.53, "gap_is_direct": false, "least_direct_gap_eV": 1.71, "density_g_per_cm3": 6.25, "volume_Å3_per_atom": 38.6, "magnetic_order": "none", "formation_energy_with_spin_orbit_eV_per_atom": -0.258, "band_gap_with_spin_orbit_eV": 1.15, "least_direct_gap_with_spin_orbit_eV": 1.24, "dimensions_of_bonding": 2, "is_polar": true, "nearest_neighbours_Å": {"Ir–I": 2.69, "Bi–I": 3.05}, "neighbours": {"Bi": "6 I (2 at 3.05, 2 at 3.08 and 2 at 3.09 Å) [BiI₆ octahedron, angles 79 to 96°]", "Ir": "6 I (4 at 2.69 and 2 at 2.70 Å) [IrI₆ octahedron, angles 87 to 94°]", "I1": "1 Ir at 2.70 Å and 1 Bi at 3.09 Å (Ir–I–Bi 93°)", "I2": "1 Ir at 2.69 Å and 1 Bi at 3.05 Å (Ir–I–Bi 95°)", "I3": "1 Ir at 2.69 Å and 1 Bi at 3.08 Å (Ir–I–Bi 94°)"}, "lowest_mixture_of_other_formulas": [{"formula": "BiI3", "space_group": "R-3", "share_of_atoms": 0.5, "formation_energy_eV_per_atom": -0.513, "structure_is_from": "the Materials Project"}, {"formula": "IrI3", "space_group": "C2/m", "share_of_atoms": 0.5, "formation_energy_eV_per_atom": -0.197, "structure_is_from": "the Materials Project"}], "energy_above_that_mixture_meV_per_atom": 48}, "structure": {"cell": {"a": 7.307, "b": 12.66, "c": 7.084, "beta": 109.52}, "sites": [["Bi", "2a", 0, 0, 0], ["Ir", "2a", 0, 0.6671, 0], ["I", "4c", 0.2289, 0.8126, 0.2462], ["I", "4c", 0.2216, 0.6707, 0.7646], ["I", "4c", 0.2208, 0.5181, 0.2425]], "relaxed_in": "r²SCAN+rVV10", "before_relaxation": {"source": "a calculated one from the Open Quantum Materials Database", "space_group": "C2", "cell": {"a": 7.535, "b": 13.019, "c": 7.455, "beta": 108.83}, "sites": [["Bi", "2a", 0, 0, 0], ["Ir", "2a", 0, 0.6664, 0], ["I", "4c", 0.213, 0.8111, 0.23], ["I", "4c", 0.2179, 0.6649, 0.7752], ["I", "4c", 0.22, 0.5224, 0.2285]]}}, "notes_on_the_results": {"notes": ["The strongest bonds, judged by their lengths, form layers, and the shortest contact between those is I–I at 4.05 Å.", "The formation energy is relative to rhombohedral Bi, fcc Ir and solid I₂.", "No moments survive from a start with parallel spins.", "The band gap is indirect, from the zone-boundary point k = (0, 0, 0.5) to the zone-boundary point k = (0, 1, 0.5). The least direct gap lies at a point near k = (0, 0.56, 0.5). Here k is in the reciprocal axes of the conventional cell."]}, "run_times": {"relaxation_and_ground_state": ["The learned potential PET-MAD, first guess at the structure, which DFT may not use (8 atoms): 13 s on 4 vCPUs (Intel Xeon).", "r²SCAN+rVV10 single point, 2 runs (8 atoms): 13 s (3×3×3 k-mesh) and 42 s (30 k-points, spin-polarised) on 4 vCPUs (Intel Xeon).", "r²SCAN+rVV10 relaxation (8 atoms, 30 k-points, 7 steps): 38 s on 4 vCPUs (Intel Xeon).", "r²SCAN+rVV10 relaxation (8 atoms, 135 k-points, 4 steps): 23 s on 16 vCPUs (Intel Xeon).", "r²SCAN+rVV10 single point with band energies (8 atoms, 36 k-points, bands at 80 k-points): 8 s on 16 vCPUs (AMD EPYC).", "r²SCAN+rVV10 single point with band energies, 2 runs (8 atoms, 36 k-points): 37 s (bands at 30 k-points) and 42 s (bands at 41 k-points) on 4 vCPUs (Intel Xeon).", "r²SCAN+rVV10+SOC single point with band energies, 2 runs (8 atoms, 3×3×3 k-mesh): 24 s (bands at 12 k-points) and 26 s (with a search for the band edges over many further k-points) on 16 vCPUs (Intel Xeon).", "Together these used 34 vCPU-minutes."]}}